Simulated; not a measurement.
{"fragment": "CCCH2O", "formula": "C3H2O", "face": "Ir(100)", "about": "Part of a network of reactions for the thermal atomic layer deposition of Ir on itself. The slab was cut from the crystal at rev-vdW-DF2's lattice (a = 3.859 Å), and is 7.7 Å thick, with its lowest 60% of atoms held. In rev-vdW-DF2 its surface energy is 22% above that of the lowest face that was tried, (111). In rev-vdW-DF2's tests of this slab with Cl, CO and an adatom, a finer k-mesh than the energies' moved an energy of adsorption by up to 0.009 eV (0.5%), a wider cell (where the site was the same) by 0.02 eV (0.9%), and more held layers by 0.06 eV (3.3%), where the percentages are of those energies' mean size. This face is as it was cut. A real clean Ir(100) takes on a denser, nearly hexagonal top layer, which many adsorbates undo, and which wasn't calculated.", "method": "Plane-wave PAW DFT. rev-vdW-DF2 made the structures and vibrations, from starts that learned potentials proposed, and r²SCAN+rVV10, optB88-vdW and RPBE are single points on those structures. optB88-vdW is close kin to rev-vdW-DF2, so their agreement shows little, and RPBE has no dispersion, so it binds large fragments too weakly. A star marks what is adsorbed. Each fragment is alone in its cell on a clean face, where a film that grows is crowded and rough. Energies are electronic, with no zero-point energy unless they say so. The slab is Ir80, with its lowest 48 atoms held, in a cell of 1.19 nm² by 25 Å, with a dipole correction. Its k-mesh is 2×2 shifted for structures and 3×3 shifted for energies, which are extrapolated from a Gaussian smearing of 0.2 eV. Each energy had a search for lower electronic states. rev-vdW-DF2's also tested for a magnet, and the other methods have spin only where it found one. Free molecules and solids were relaxed in rev-vdW-DF2 too, in cells and meshes of their own, and each method has one cutoff for them and the slab. Atoms count as bonded within 1.22 times the sum of their covalent radii plus 0.1 Å, and hollows of different stacking aren't told apart. Wavenumbers are with the slab held still, so by the reduced mass the stretch of a bond to one of its atoms is too low, by up to about half where that atom is much the lighter.", "search": "The learned potential PET-MAD relaxed 112 starts, which were made by docking it at random sites. It then tried 64 changes to the lowest. Another learned potential relaxed 144 more starts. DFT relaxed 3 of the proposed structures.", "known_errors": ["Against 9 binding energies of H, O and small molecules on Ru, Rh and Ir, derived from measurements, the mean absolute error was 0.33 eV (29% of the mean size) in rev-vdW-DF2, 0.49 (43%) in r²SCAN+rVV10, 0.33 (29%) in optB88-vdW and 0.29 (25%) in RPBE. In rev-vdW-DF2, all of them were too strong. RPBE's error is mostly that of NH₃ and two alkanes, which it binds too weakly or not at all. In rev-vdW-DF2, 7 differences between them of over 0.2 eV (0.61 on average) were 25% off, and 100% had the right sign. So rev-vdW-DF2 missed our pass mark (0.2 eV and 25%, with differences under 50% off and 85% right in sign). Trends between faces are barely tested. No measured case had a halogen, a precursor or a large ligand, or was on Mo or a compound.", "A random 75 early fragments were searched again, about three times as hard and from another seed. In rev-vdW-DF2 that found a state over 0.1 eV lower (3% of a mean formation energy) in 6 of them, by at most 0.8 eV. The larger ones among them had had about 50 to 65 starts on PET-MAD, where later ones have 112."], "first_starts_that_became_something_else_on_PET-MAD": {"CCCHO* + H*": 3, "CCCO* + 2 H*": 1, "cyclo[C(C)CH2O]*": 1}, "formation_energy_eV": {"reaction": "3 CH4(g) + H2O(g) → CCCH2O* + 6 H2(g)", "rev-vdW-DF2": 3.37, "r²SCAN+rVV10": 3.59, "optB88-vdW": 3.45, "RPBE": 4.81, "range": "1.44 eV, 38% of their mean size (0.22 eV without RPBE)", "signs": "agree"}, "in_rev-vdW-DF2": {"bonded": "C to 4 Ir; C to 2 Ir; O to 2 Ir", "bonds_to_the_slab_Å": {"C1–Ir(s)": [2.14, 2.14, 2.32, 2.32], "C2–Ir(s)": [2.06, 2.06], "O6–Ir(s)": [2.15, 2.15]}, "own_bonds_Å": {"C1–C2": 1.41, "C2–C3": 1.51, "C3–H4": 1.1, "C3–H5": 1.1, "C3–O6": 1.46}, "bader_charge_e": -0.87, "bader_charges_e": {"C1": -0.32, "C2": -0.28, "C3": 0.51, "H4": 0.06, "H5": 0.06, "O6": -0.9}, "work_function_eV": {"clean": 5.81, "with_it": 5.34}, "d_band_centre_of_the_bonded_atoms_when_clean_eV": -2.02, "largest_move_of_a_slab_atom_Å": 0.1, "wavenumbers_cm-1": "186 199 270 330 362 390 394 465 574 777 840 954 1165 1268 1304 1403 2921 2974", "poses_and_their_eV_above_it_on_the_structures_mesh": [["C to 4 Ir; C to 2 Ir; O to 2 Ir", 0.0], ["C to 2 Ir (×2); O to 2 Ir", 0.22]], "structure_Å": "C1 0.00 0.00 1.14; C2 0.00 1.37 1.50; C3 0.00 2.56 2.43; H4 -0.90 2.57 3.06; H5 0.90 2.57 3.06; O6 0.00 3.80 1.66; Ir(s) 1.35 -1.27 0.08; Ir(s) 1.42 1.44 0.00; Ir(s) -1.35 -1.27 0.08; Ir(s) -1.42 1.44 0.00; Ir(s) 1.42 4.14 0.08; Ir(s) -1.42 4.14 0.08"}, "run_times": ["a search for a fragment's poses with the learned potential PET-MAD (86 atoms): 532 s on 16 vCPUs (AMD EPYC).", "relaxations with a learned potential, and not DFT (86 atoms): 15 s on one shared H100.", "rev-vdW-DF2 relaxation of a slab, 4 runs (80 to 86 atoms): 58 to 378 s each on 16 vCPUs (AMD EPYC, Intel Xeon).", "rev-vdW-DF2 single point on a slab, with a search for lower electronic states, 3 runs (80 to 86 atoms): 29 to 641 s each on 16 vCPUs (AMD EPYC).", "r²SCAN+rVV10 single point on a slab, with a search for lower electronic states, 2 runs (80 to 86 atoms): 193 to 387 s each on 16 vCPUs (AMD EPYC, Intel Xeon).", "optB88-vdW single point on a slab, with a search for lower electronic states, 2 runs (80 to 86 atoms): 49 to 67 s each on 16 vCPUs (AMD EPYC).", "RPBE single point on a slab, with a search for lower electronic states, 2 runs (80 to 86 atoms): 56 to 85 s each on 16 vCPUs (AMD EPYC).", "rev-vdW-DF2 force constants of an adsorbate by finite differences in the DFT code (86 atoms): 2,129 s on 16 vCPUs (Intel Xeon)."]}